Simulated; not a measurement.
{"formula": "K2Cd(SeCN)4·2H2O", "space_group": "C2/c", "property": "electric field gradients and quadrupole couplings", "method": {"name": "r²SCAN+rVV10", "program": "dft", "known_error": "In our tests on 74 crystals, 83 quadrupole couplings of various elements lay typically 10% from the measured ones, and within 25% four times in five, though small ones can be far off."}, "notes": ["The gradients are for atoms at rest. Vzz is the tensor's principal value of largest size. A coupling is the size of eQVzz/h, for the isotope's tabulated quadrupole moment Q (Stone, IAEA, INDC(NDS)-0833, 2021). A site's number counts its element's sites in the structure's order.", "Our tests had no ²H, and no ¹⁴N in a molecule. Where water or a CH₃, NH₃ or NH₄ group turns, a measured coupling is an average, and can be far smaller.", "The remaining notes are on the crystal's structure and ground state.", "The gap in r²SCAN+rVV10 is typically 20 to 30% too narrow, by our tests."], "caution": "Some of these results are doubtful; see the notes after them.", "structure": {"cell": {"a": 21.472, "b": 4.297, "c": 17.79, "beta": 112.39}, "sites": [["K", "8f", 0.1777, 0.0718, 0.0536], ["Cd", "4e", 0, 0.5474, 0.25], ["C", "8f", 0.0624, 0.325, 0.6025], ["C", "8f", 0.1558, 0.3494, 0.386], ["O", "8f", 0.2389, 0.3404, 0.7878], ["N", "8f", 0.1101, 0.4311, 0.5958], ["N", "8f", 0.1861, 0.4564, 0.4499], ["H", "8f", 0.1907, 0.3589, 0.7717], ["H", "8f", 0.2458, 0.1486, 0.7609], ["Se", "8f", 0.0095, 0.1469, 0.885], ["Se", "8f", 0.1098, 0.1831, 0.2866]], "relaxed_in": "r²SCAN+rVV10", "starting_structure": "a measured one from the Crystallography Open Database"}, "values": {"sites": {"K": {"Vzz_1e21_V_per_m2": 1.06, "asymmetry": 0.23, "isotope": "39K", "quadrupole_coupling_size_MHz": 1.54, "highest_NQR_line_MHz": 0.779}, "Cd": {"Vzz_1e21_V_per_m2": -4.06, "asymmetry": 0.57}, "C1": {"Vzz_1e21_V_per_m2": -3.24, "asymmetry": 0.08}, "C2": {"Vzz_1e21_V_per_m2": -3.36, "asymmetry": 0.05}, "O": {"Vzz_1e21_V_per_m2": -13.0, "asymmetry": 0.9, "isotope": "17O", "quadrupole_coupling_size_MHz": 8.05, "highest_NQR_line_MHz": 2.16}, "N1": {"Vzz_1e21_V_per_m2": -6.27, "asymmetry": 0.22, "Vzz_axis": "towards a neighbouring C", "isotope": "14N", "quadrupole_coupling_size_MHz": 3.1, "highest_NQR_line_MHz": 2.49}, "N2": {"Vzz_1e21_V_per_m2": -6.31, "asymmetry": 0.16, "Vzz_axis": "towards a neighbouring C", "isotope": "14N", "quadrupole_coupling_size_MHz": 3.12, "highest_NQR_line_MHz": 2.46}, "H1": {"Vzz_1e21_V_per_m2": 4.18, "asymmetry": 0.1, "isotope": "2H", "quadrupole_coupling_size_MHz": 0.289, "highest_NQR_line_MHz": 0.224}, "H2": {"Vzz_1e21_V_per_m2": 2.96, "asymmetry": 0.14, "isotope": "2H", "quadrupole_coupling_size_MHz": 0.205, "highest_NQR_line_MHz": 0.161}, "Se1": {"Vzz_1e21_V_per_m2": 55.0, "asymmetry": 0.46}, "Se2": {"Vzz_1e21_V_per_m2": 55.6, "asymmetry": 0.34}}}, "ground_state": {"method": "r²SCAN+rVV10", "program": "dft", "energy_above_hull_meV_per_atom": 232, "magnetic_order": "none"}, "notes_on_the_results": {"notes": ["By Löwdin's projections, N1's p orbital along the axis of Vzz holds 1.48 electrons, and the two across it 1.18 each on average; N2's p orbital along the axis of Vzz holds 1.47 electrons, and the two across it 1.18 each on average. These counts move charge from anions to cations, so they compare only between sites with like neighbours, and to about 0.03 electron. In our tests such counts followed large changes of a gradient, but not always those of about 10%.", "Where the asymmetry is near 1, Vzz's sign and axis say little."]}, "run_times": {"this_property": ["r²SCAN+rVV10 single point with electric field gradients (42 atoms, 54 k-points): 24 s on 16 vCPUs (AMD EPYC).", "r²SCAN+rVV10 single point (42 atoms, 54 k-points): 41 s on 16 vCPUs (AMD EPYC).", "Together these used 17 vCPU-minutes."]}}